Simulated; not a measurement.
{"formula": "Ba2Ag(BO3)2", "space_group": "C2/m", "property": "band gap", "method": {"name": "HSE06, without phonons or spin–orbit coupling", "program": "dft", "known_error": "We have no test on such magnets, and in our tests on 44 magnetic insulators of 3d metals HSE06 missed the measured gap by 0.7 eV on average."}, "notes": ["Whether the gap is direct is judged in the zone of the magnetic cell, which is twice as large as the crystal's primitive cell and folds its bands.", "The remaining notes are on the crystal's structure and ground state.", "r²SCAN can choose the wrong magnetic order, or give one to a crystal that really has none."], "structure": {"cell": {"a": 10.589, "b": 5.175, "c": 6.362, "beta": 115.42}, "sites": [["Ag", "2a", 0, 0, 0], ["Ba", "4i", 0.1963, 0, 0.7003], ["B", "4i", 0.481, 0, 0.2366], ["O", "4i", 0.3405, 0, 0.1606], ["O", "8j", 0.0594, 0.2729, 0.2813]], "relaxed_in": "r²SCAN", "starting_structure": "a calculated one from the Open Quantum Materials Database"}, "values": {"band_gap_eV": 1.97, "gap_type": "indirect", "least_direct_gap_eV": 2.05, "sizes_of_the_largest_moments_within_atomic_spheres_μB": {"Ag": 0.45}}, "ground_state": {"method": "r²SCAN", "program": "dft", "energy_above_hull_meV_per_atom": 0, "band_gap_eV": 0.59, "magnetic_order": "antiferromagnetic"}, "run_times": {"this_property": ["HSE06 single point with band energies (22 atoms, 24 k-points, bands at 8 k-points, spin-polarised): 37 s on 16 vCPUs (AMD EPYC)."]}}